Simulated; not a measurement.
{"formula": "YZr2Ir3", "space_group": "P4/mmm", "property": "magnetic ground state among collinear orders", "method": {"name": "r²SCAN", "program": "dft", "known_error": "On metals with no moment on V to Ni or in an f shell in our tests, it told rightly whether a magnet has a net moment or is an antiferromagnet in 4 of 7, gave moments to 7 of 18 that have no magnetic order, and made weak magnets' moments several times too large. Its competing phases and elements may have used any of our builds. Put on one zero, their energies agreed within 0.13 meV per atom in nine of ten, but about one magnetic run in fifty ended in another state."}, "notes": ["The moments are spins alone, and a site's is that within a sphere whose radius is about 0.4 of its atom's shortest bond.", "A label such as Ir2 counts that element's sites, in the structure's order.", "The values with spin–orbit coupling rest on a further run, with no atom moved and the spins started along c. All the others leave it out."], "caution": "Some of these results are doubtful; see the notes after them.", "structure": {"cell": {"a": 3.252, "c": 10.603}, "sites": [["Y", "1a", 0, 0, 0], ["Zr", "2g", 0, 0, 0.3383], ["Ir", "1d", 0.5, 0.5, 0.5], ["Ir", "2h", 0.5, 0.5, 0.1936]], "relaxed_in": "r²SCAN", "starting_structure": "a calculated one from the Alexandria database"}, "values": {"magnetic_order": "antiferromagnetic", "kind_of_order_is_decided_in_this_method": false, "net_moment_μB_per_formula_unit": 0.0, "site_moments_μB": {"Ir2": [0.11, -0.11]}, "with_spin_orbit": {"sizes_of_spin_moments_μB": {"Ir": 0.0}, "net_spin_moment_μB_per_formula_unit": 0.0}, "without_it_on_the_same_k_points": {"sizes_of_spin_moments_μB": {"Ir": {"from": 0.0, "to": 0.23}}, "net_spin_moment_μB_per_formula_unit": 0.21}, "list_of_orders": [{"order": "the ground state's order (spins opposed in all of the Ir2–Ir2 pairs at 4.10 Å and 1/5 at 6.50 Å)", "energy_meV_per_magnetic_atom": -2.4}, {"order": "spins opposed in none of the Ir2–Ir2 pairs at 4.10 Å and 1/5 at 6.50 Å", "energy_meV_per_magnetic_atom": -2.1}, {"order": "spins opposed in all of the Ir2–Ir2 pairs at 4.10 Å and none at 6.50 Å", "energy_meV_per_magnetic_atom": -1.5}, {"order": "parallel spins", "energy_meV_per_magnetic_atom": -1.2}, {"order": "no moments", "energy_meV_per_magnetic_atom": 0}]}, "ground_state": {"method": "r²SCAN", "program": "dft", "energy_above_hull_meV_per_atom": 58}, "notes_on_the_results": {"notes": ["By their coarse meshes of k-points, the list's energies can be several meV off.", "In a separate calculation of its elastic constants at 0 K, a strain lowered the structure's energy, so it came out mechanically unstable. These values are for it undistorted.", "The magnetic order is undecided, since the lowest states are too close to rank with confidence. The values are for one of them. Spins are parallel out to 3.25 Å, and opposed in all of the Ir2–Ir2 pairs at 4.10 Å and in none at 4.60 Å. The spins form alternating (001) layers, 4.1 to 6.5 Å apart. Only some starts reach its moments, and DFT often gives such a metal moments that the real one lacks, so this one's may not be real.", "This is the lowest state found from 11 collinear starts. The list's distances and energies, per magnetic atom, are from rougher runs with fewer k-points, on the structure relaxed from parallel spins. With the full k-points, and relaxed only where that promised a gain, this state lies 1.0 meV per magnetic atom below the state without moments. Relaxing this order promised next to no gain, so its structure is the one to which the parallel start relaxed. The atoms that count as magnetic here are 2/3 of the Ir.", "Its states at the Fermi level have no value with spin–orbit coupling, since the ground state and the further runs with it and without it don't all have the same net moment, which may or may not be the coupling's doing.", "The moments vanish in a run with spin–orbit coupling, so the magnetic order that is given may exist only without it."]}}